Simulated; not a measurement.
{"formula": "TbFe2Si2", "space_group": "I4/mmm", "property": "relaxed structure and formation energy", "method": {"name": "r²SCAN", "program": "our DFT code", "known_error": "On magnetic metals in our tests, it missed measured formation enthalpies by 0.08 eV per atom and volumes by 2% on average. Its competing phases and elements may have used one too. Put on one zero, their energies agreed within 0.13 meV per atom in nine of ten, but about one magnetic run in fifty ended in another state."}, "notes": ["A learned potential took the relaxation's first steps, and DFT finished it. No distortion of lower symmetry was looked for, except any that an order of spins or orbitals brings, so the crystal may be unstable against one.", "The hull is built from a list of measured and predicted phases of these elements, in the same method. Most of those were relaxed by a learned potential and then loosely by DFT, which in a few left the potential's cell as it was.", "The states at the Fermi level are averaged over about 0.1 eV.", "Our list of phases has no other structure of this formula, so none was compared.", "Tb is calculated as trivalent, with its 4f electrons held in the core, so their moment and levels are left out. Its PAW file is pslibrary's, regenerated with an added f projector that was set by agreement with VASP.", "r²SCAN can give a metal moments that are too large, or that the real one lacks, and can choose the wrong order."], "values": {"formation_energy_eV_per_atom": -0.582, "energy_above_hull_meV_per_atom": 0, "band_gap_eV": 0.0, "states_at_fermi_level_per_eV_per_atom": 0.27, "unenhanced_sommerfeld_coefficient_mJ_per_K2_per_mol_of_atoms": 0.63, "density_g_per_cm3": 6.94, "volume_Å3_per_atom": 15.65, "magnetic_order_without_4f_moments": "ferromagnetic", "kind_of_order_is_decided_in_this_method": true, "net_moment_without_4f_moments_μB_per_formula_unit": 5.03, "dimensions_of_bonding": 3, "is_polar": false, "nearest_neighbours_Å": {"Si–Si": 2.39, "Fe–Si": 2.4, "Tb–Si": 2.99}, "neighbours": {"Tb": "8 Si at 2.99 Å and 8 Fe at 3.25 Å", "Fe": "4 Si at 2.40 Å, 4 Fe at 2.74 Å and 4 Tb at 3.25 Å", "Si": "1 Si at 2.39 Å, 4 Fe at 2.40 Å and 4 Tb at 2.99 Å"}, "shortest_distances_of_other_pairs_Å": {"Tb–Tb": 3.87}, "lowest_mixture_of_other_formulas": [{"formula": "TbFe3Si2", "space_group": "P6_3/mmc", "share_of_atoms": 0.6, "formation_energy_eV_per_atom": -0.493, "structure_is_from": "Alexandria"}, {"formula": "TbFeSi2", "space_group": "P2_1/m", "share_of_atoms": 0.4, "formation_energy_eV_per_atom": -0.635, "structure_is_from": "the Materials Project"}], "energy_above_that_mixture_meV_per_atom": -32}, "structure": {"cell": {"a": 3.87, "c": 10.448}, "sites": [["Tb", "2a", 0, 0, 0], ["Fe", "4d", 0, 0.5, 0.25], ["Si", "4e", 0, 0, 0.3855]], "relaxed_in": "r²SCAN", "before_relaxation": {"source": "a calculated one from the Materials Project", "space_group": "I4/mmm", "cell": {"a": 3.953, "c": 9.442}, "sites": [["Tb", "2a", 0, 0, 0], ["Fe", "4d", 0, 0.5, 0.25], ["Si", "4e", 0, 0, 0.3626]]}}, "notes_on_the_results": {"notes": ["The formation energy is relative to hcp Tb (with weak ferromagnetic 5d moments in r²SCAN; another order or stacking of that metal may lie slightly lower), ferromagnetic bcc Fe and diamond Si.", "Formation energies here have false steps from one lanthanide to the next. The energy above the hull mostly cancels these steps. r²SCAN puts the magnetic metals Cr, Fe and Co too low in energy beside many of their compounds, so one that has been made can seem unstable, most of all where that element is among its competing phases. In our tests, the formation energies of CoSb, Co₂P, Zr₂Co, HfCo₂, FeGe, FeSi and Cr₃Si lay about 0.1 to 0.2 eV per atom above measured ones, but those of Pt's alloys with Cr or Fe (CrPt₃, FePt, FePt₃ and Fe₃Pt) lay about as far below. These calculations overstate the lanthanides' contraction. In our r²SCAN tests against measured cells, insulators' volumes were typically 2% too large with Pr or Nd and 1 to 2% too small with Dy to Tm, against 0.5% too large with Y, La or Lu.", "Its electrons could fill whole bands, but these overlap the next by at least 1.99 eV."]}, "run_times": {"relaxation_and_ground_state": ["The learned potential PET-OMat, first guess at the structure, which DFT may not use (5 atoms): 7 s on 4 vCPUs (Intel Xeon).", "Our DFT code, r²SCAN single point, 23 runs: from 5 s (5 atoms, 576 k-points, spin-polarised, light settings) to 17 s (10 atoms, 256 k-points, spin-polarised, light settings) on 4 vCPUs (AMD EPYC), summing to 3.9 min.", "Our DFT code, r²SCAN single point, 5 runs (spin-polarised): from 8 s (10 atoms, 288 k-points, light settings) to 15 s (10 atoms, 640 k-points) on 16 vCPUs (AMD EPYC), summing to 54 s.", "Our DFT code, r²SCAN relaxation, 2 runs (5 atoms, 512 k-points, spin-polarised, 6 steps): 16 to 19 s each on 4 vCPUs (AMD EPYC).", "Our DFT code, r²SCAN relaxation, 4 runs (10 atoms, 256 k-points, spin-polarised): from 11 s (6 steps) to 20 s (7 steps) on 16 vCPUs (AMD EPYC), summing to 60 s.", "Our DFT code, r²SCAN single point, 3 runs (spin-polarised, light settings): from 13 s (5 atoms, 576 k-points) to 28 s (10 atoms, 288 k-points) on 4 vCPUs (AMD EPYC), summing to 64 s.", "Our DFT code, r²SCAN relaxation (5 atoms, 512 k-points, spin-polarised, 6 steps): 2.0 min on 4 vCPUs (AMD EPYC).", "Our DFT code, r²SCAN single point with band energies (5 atoms, 1,125 k-points, bands at 284 k-points, spin-polarised): 8 s on 16 vCPUs (AMD EPYC).", "Together these used 63 vCPU-minutes."]}}